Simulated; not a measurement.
{"material": "amorphous SiO₂/largely crystalline HfO₂ with an oxide layer of 50% Mg and 50% W", "family": "dipole layers between amorphous silica and largely crystalline hafnia", "design": {"dopant": "Mg", "codopant": "W", "share": 50}, "added_cations_1e14_per_cm2": {"Mg": 3.63, "W": 3.63}, "method": "Learned potentials made this structure. NEP89 quenched the two films, and PET-MAD relaxed them, and then, with every mass set to 25 u, melted the middle of the stack at 5000 K, held it at 3200 K for 4.5 ps, cooled it to 1400 K in 9 ps and then to 100 K, and relaxed it. r²SCAN at 500 eV (PAW, Γ point, dipole correction) then relaxed it for up to 12 steps, towards 0.12 eV/Å. Atoms tagged 0 stayed where the potentials put them, and those tagged 2 moved as one body. The undoped stacks' and crystalline oxides' values were calculated beforehand in the DFT code, with the same PAW files. A threshold shift is the vacuum step of a blank, which is the same stack with a layer of HfO₂, less this stack's.", "check_against_measurements": "This method missed its check: for six elements, differences between mean shifts were 0.32 V off, where 0.25 was allowed and predicting no change gives 0.44. That supports a large change's direction, and not its size. The other quantities are unchecked. No measured shift was compared for W.", "limits": "There is no silicon channel, gate metal or fixed charge, and the layer was put at the interface by hand. The potentials have no explicit long-range electrostatics. PET-MAD's energies favour large dipoles more than r²SCAN's do, so it probably exaggerates differences between layers. The slab's free faces can set its gap. The melt's height is fixed by an assumed volume for each oxide, which the added thickness mostly repeats.", "note": "This is one small glass. Its step scatters from glass to glass by 0.6 to 1.2 V, depending on the layer, so only the mean of many is a prediction. A state's shares are as the DFT code divides it among the atoms, and another division would give other shares.", "zero_of_the_shifts": "The blank only adds HfO₂ to HfO₂, which should shift nothing, yet its vacuum step lies 0.26 ± 0.05 V from that of the stack with no layer, for an unknown cause. So the zero of these shifts is unsure by about that much, and those from the blank were mostly more negative than the measured ones. This layer's mean shift is negative from the blank and positive from the stack with no layer, so the calculation doesn't show which way it moves a threshold.", "threshold_shift_of_all_cells_V": {"mean": -0.218, "standard_error": 0.084, "cells": 128, "mean_from_the_stack_with_no_layer": 0.047}, "r2SCAN": {"vacuum_step_hafnia_less_silica_eV": -3.05, "slab_gap_eV": 1.847, "highest_filled_state_shares": {"Si": 0.03, "O": 0.95, "Hf": 0.0, "Mg": 0.01, "W": 0.0}, "lowest_empty_state_shares": {"Si": 0.01, "O": 0.37, "Hf": 0.01, "Mg": 0.01, "W": 0.6}, "threshold_shift_V": 1.677, "largest_force_left_eV_per_angstrom": 0.112, "dopants": {"Mg": {"effective_coordination_number": 3.38, "oxygen_bond_angstrom": 1.965, "share_of_its_oxygens_on_Si": 0.46, "share_of_its_oxygens_on_Hf": 0.38}, "W": {"effective_coordination_number": 4.14, "oxygen_bond_angstrom": 1.807, "share_of_its_oxygens_on_Si": 0.18, "share_of_its_oxygens_on_Hf": 0.35}}, "Si_O_Si_bridges": 42, "oxygens_on_one_Si": 12, "O_O_bonds": 0}, "structure_from_the_learned_potentials": {"cell_angstrom": [10.5, 10.5, 29.0], "elements": "Si Si Si O Si O Si O O O O Si Si Si Si O O Si O Si Si O O Si O Si O O Si O O Si O Si O Si Si O Si Si Si O O O O O O O O Si O O O O Si O O O O O O O O O O O O O O O O O O Hf Hf O O O O O O O O O Hf O O O O O O O O Hf O O O Hf O Hf O O Hf O Hf Hf Hf O O O Hf O O Hf Hf O O Hf O O Hf Hf O O O Hf Hf O O Hf Hf O Hf O O O O Hf Hf O O Hf O O O O O Mg W O W O O O O Mg O O W O Mg O W Mg O O O O", "tags": "101111000111011101011101101001101000010001110000010101001001000001010111211112112111222122212111221211221122222222112222112121111211212112121221111111111111111111111111", "positions_angstrom": [[3.134, 7.37, 10.886], [4.583, 10.281, 5.962], [6.103, 7.789, 10.852], [0.71, 0.378, 10.644], [1.02, 7.227, 13.053], [8.435, 3.748, 9.883], [7.96, 3.932, 8.347], [3.571, 0.845, 5.204], [2.392, 4.998, 7.466], [9.022, 7.318, 15.436], [6.006, 6.829, 9.527], [8.621, 6.428, 11.769], [2.43, 1.911, 5.721], [2.257, 10.399, 10.775], [4.879, 2.809, 10.438], [3.029, 0.718, 9.677], [4.439, 0.126, 7.564], [0.348, 8.649, 18.581], [9.932, 1.533, 7.22], [7.61, 3.747, 11.284], [9.728, 10.283, 10.62], [4.604, 7.531, 11.531], [4.771, 2.489, 8.742], [1.59, 10.315, 13.445], [7.953, 2.369, 12.129], [3.667, 1.329, 8.366], [3.17, 6.469, 9.543], [2.744, 3.464, 5.292], [8.448, 7.494, 6.518], [6.24, 6.758, 15.043], [0.521, 2.022, 16.371], [3.612, 7.319, 6.249], [1.499, 6.784, 14.517], [7.721, 10.218, 5.78], [0.664, 5.128, 5.6], [2.115, 6.365, 8.297], [6.062, 6.389, 7.987], [6.812, 3.745, 15.062], [2.249, 4.91, 5.841], [8.604, 1.15, 8.074], [9.87, 1.815, 5.616], [5.415, 1.479, 11.116], [9.996, 6.823, 12.575], [8.921, 6.441, 10.161], [9.361, 3.34, 5.279], [0.924, 1.578, 5.151], [7.606, 2.42, 7.889], [9.434, 7.773, 7.796], [8.337, 8.736, 5.478], [9.869, 7.388, 9.281], [4.711, 6.505, 7.127], [6.079, 3.924, 10.828], [7.852, 10.403, 7.393], [9.916, 8.773, 10.11], [9.651, 4.77, 6.022], [9.295, 4.494, 7.595], [0.716, 6.54, 9.063], [6.132, 10.405, 5.435], [3.072, 6.178, 5.192], [8.226, 4.921, 12.204], [4.128, 8.732, 5.662], [7.008, 7.414, 7.212], [8.808, 6.131, 5.688], [6.715, 4.896, 7.977], [2.352, 7.602, 7.258], [2.627, 0.301, 12.304], [8.712, 0.802, 5.037], [1.046, 8.856, 13.015], [2.51, 1.845, 7.348], [8.822, 0.724, 9.611], [7.259, 7.289, 11.939], [3.5, 3.446, 10.926], [8.574, 1.653, 23.89], [0.628, 5.12, 18.539], [8.416, 10.19, 19.828], [6.863, 3.129, 18.642], [9.311, 1.607, 20.102], [8.544, 3.404, 21.935], [4.369, 1.574, 20.216], [4.416, 5.136, 20.301], [0.89, 8.639, 23.963], [4.284, 8.751, 20.203], [7.454, 6.153, 17.732], [1.89, 5.211, 20.174], [4.699, 5.141, 22.42], [8.578, 8.645, 23.899], [8.541, 10.392, 21.943], [6.771, 0.284, 18.847], [5.818, 3.394, 22.123], [3.328, 1.645, 23.902], [8.547, 6.903, 21.934], [4.256, 10.459, 18.158], [0.574, 6.897, 22.134], [0.405, 1.754, 18.422], [1.746, 8.647, 19.523], [9.739, 5.196, 20.226], [3.33, 8.636, 23.89], [7.288, 6.894, 23.516], [6.415, 9.276, 10.483], [9.954, 5.149, 22.421], [4.104, 8.418, 16.745], [1.418, 3.738, 13.688], [7.283, 3.399, 23.516], [3.295, 6.874, 21.942], [8.445, 6.858, 19.78], [5.417, 1.72, 18.284], [9.954, 8.644, 22.433], [3.289, 10.398, 21.945], [3.29, 3.385, 21.936], [3.328, 5.132, 23.896], [9.955, 1.646, 22.428], [0.888, 1.647, 23.958], [0.885, 5.147, 23.954], [7.286, 10.396, 23.524], [3.153, 6.845, 19.761], [7.19, 5.246, 20.082], [0.566, 3.396, 22.137], [2.039, 10.392, 23.533], [6.139, 8.642, 23.947], [0.568, 10.394, 22.15], [2.948, 3.393, 19.917], [5.715, 4.982, 18.669], [6.133, 5.145, 23.945], [0.382, 5.001, 16.373], [8.575, 5.153, 23.887], [2.668, 9.76, 16.629], [2.938, 0.02, 19.85], [4.346, 3.437, 18.491], [10.079, 7.131, 18.365], [2.038, 6.888, 23.527], [5.512, 8.851, 18.397], [1.646, 3.387, 18.39], [4.698, 1.646, 22.426], [7.188, 8.421, 19.648], [6.136, 1.652, 23.949], [5.105, 1.982, 16.302], [2.283, 6.301, 17.953], [4.706, 8.64, 22.423], [8.425, 3.542, 19.829], [5.814, 10.395, 22.139], [9.616, 2.955, 14.391], [2.038, 3.392, 23.525], [5.82, 6.891, 22.125], [1.7, 1.642, 20.2], [6.926, 8.784, 16.877], [9.699, 8.562, 20.311], [4.977, 5.043, 16.614], [6.949, 0.434, 11.148], [1.034, 3.534, 15.421], [1.028, 8.641, 17.016], [9.071, 1.536, 13.471], [9.692, 3.513, 18.342], [0.298, 0.772, 13.629], [2.711, 3.58, 15.933], [4.365, 3.915, 13.865], [3.69, 6.53, 16.574], [4.884, 6.871, 18.565], [8.887, 0.012, 11.981], [5.151, 3.627, 15.413], [2.426, 10.325, 14.826], [2.927, 4.202, 12.511], [1.933, 0.459, 18.056], [7.436, 7.203, 16.181], [0.361, 7.006, 16.006], [8.0, 0.774, 14.551], [2.149, 6.595, 11.992], [9.962, 10.102, 18.463], [2.47, 8.812, 10.534]]}, "structure_after_r2SCAN": {"cell_angstrom": [10.5, 10.5, 29.0], "elements": "Si Si Si O Si O Si O O O O Si Si Si Si O O Si O Si Si O O Si O Si O O Si O O Si O Si O Si Si O Si Si Si O O O O O O O O Si O O O O Si O O O O O O O O O O O O O O O O O O Hf Hf O O O O O O O O O Hf O O O O O O O O Hf O O O Hf O Hf O O Hf O Hf Hf Hf O O O Hf O O Hf Hf O O Hf O O Hf Hf O O O Hf Hf O O Hf Hf O Hf O O O O Hf Hf O O Hf O O O O O Mg W O W O O O O Mg O O W O Mg O W Mg O O O O", "tags": "101111000111011101011101101001101000010001110000010101001001000001010111211112112111222122212111221211221122222222112222112121111211212112121221111111111111111111111111", "positions_angstrom": [[3.1, 7.364, 10.917], [4.583, 10.281, 5.962], [6.06, 7.752, 10.866], [0.654, 0.35, 10.627], [0.929, 7.242, 13.072], [8.389, 3.737, 9.894], [7.96, 3.932, 8.347], [3.571, 0.845, 5.204], [2.392, 4.998, 7.466], [8.245, 7.225, 15.311], [5.986, 6.813, 9.535], [8.562, 6.357, 11.782], [2.43, 1.911, 5.721], [2.211, 10.393, 10.754], [4.755, 2.847, 10.43], [2.986, 0.685, 9.648], [4.439, 0.126, 7.564], [-0.465, 8.563, 18.254], [9.932, 1.533, 7.22], [7.505, 3.715, 11.248], [9.683, 10.232, 10.568], [4.565, 7.502, 11.56], [4.771, 2.489, 8.742], [1.444, 10.366, 13.388], [7.759, 2.247, 11.994], [3.667, 1.329, 8.366], [3.129, 6.467, 9.581], [2.744, 3.464, 5.292], [8.448, 7.494, 6.518], [5.484, 6.642, 14.848], [-0.236, 2.003, 16.213], [3.612, 7.319, 6.249], [1.29, 6.837, 14.616], [7.721, 10.218, 5.78], [0.664, 5.128, 5.6], [2.115, 6.365, 8.297], [6.062, 6.389, 7.987], [6.12, 3.766, 15.159], [2.249, 4.91, 5.841], [8.604, 1.15, 8.074], [9.87, 1.815, 5.616], [5.219, 1.508, 11.147], [9.906, 6.776, 12.674], [8.937, 6.392, 10.196], [9.361, 3.34, 5.279], [0.924, 1.578, 5.151], [7.606, 2.42, 7.889], [9.434, 7.773, 7.796], [8.337, 8.736, 5.478], [9.854, 7.341, 9.271], [4.711, 6.505, 7.127], [5.982, 3.938, 10.816], [7.852, 10.403, 7.393], [9.9, 8.718, 10.118], [9.651, 4.77, 6.022], [9.295, 4.494, 7.595], [0.706, 6.507, 9.06], [6.132, 10.405, 5.435], [3.072, 6.178, 5.192], [8.169, 4.841, 12.205], [4.128, 8.732, 5.662], [7.008, 7.414, 7.212], [8.808, 6.131, 5.688], [6.715, 4.896, 7.977], [2.352, 7.602, 7.258], [2.538, 0.305, 12.293], [8.712, 0.802, 5.037], [0.913, 8.867, 13.035], [2.51, 1.845, 7.348], [8.785, 0.703, 9.609], [7.212, 7.222, 11.944], [3.363, 3.512, 10.832], [7.593, 1.552, 23.749], [-0.22, 5.059, 18.371], [7.56, 10.083, 19.67], [5.989, 3.029, 18.521], [8.405, 1.513, 19.955], [7.562, 3.303, 21.794], [3.456, 1.474, 20.084], [3.491, 5.0, 20.168], [-0.092, 8.538, 23.822], [3.349, 8.692, 20.074], [6.619, 6.039, 17.574], [0.986, 5.136, 20.01], [3.717, 5.04, 22.278], [7.596, 8.545, 23.758], [7.56, 10.292, 21.802], [5.883, 0.166, 18.73], [4.837, 3.294, 21.982], [2.347, 1.545, 23.76], [7.565, 6.803, 21.793], [3.385, 10.361, 17.999], [-0.408, 6.797, 21.993], [-0.429, 1.701, 18.169], [0.848, 8.556, 19.292], [8.852, 5.112, 20.079], [2.348, 8.536, 23.749], [6.306, 6.794, 23.375], [6.369, 9.244, 10.527], [8.973, 5.049, 22.28], [3.269, 8.208, 16.715], [0.91, 3.995, 13.539], [6.301, 3.298, 23.375], [2.313, 6.774, 21.8], [7.572, 6.775, 19.628], [4.566, 1.618, 18.155], [8.973, 8.544, 22.291], [2.307, 10.297, 21.804], [2.308, 3.285, 21.795], [2.346, 5.032, 23.755], [8.973, 1.546, 22.287], [-0.094, 1.547, 23.817], [-0.097, 5.046, 23.812], [6.304, 10.296, 23.383], [2.291, 6.766, 19.585], [6.315, 5.153, 19.931], [-0.415, 3.296, 21.996], [1.057, 10.292, 23.392], [5.157, 8.542, 23.806], [-0.414, 10.294, 22.009], [2.064, 3.31, 19.753], [4.83, 4.9, 18.534], [5.152, 5.045, 23.804], [-0.27, 4.959, 16.134], [7.593, 5.053, 23.745], [1.938, 9.633, 16.534], [2.027, -0.065, 19.694], [3.476, 3.33, 18.337], [9.239, 7.075, 18.217], [1.056, 6.788, 23.385], [4.673, 8.743, 18.259], [0.8, 3.33, 18.212], [3.716, 1.546, 22.284], [6.316, 8.322, 19.489], [5.154, 1.551, 23.808], [4.408, 1.902, 16.192], [1.463, 6.218, 17.801], [3.724, 8.54, 22.282], [7.561, 3.453, 19.655], [4.832, 10.295, 21.998], [9.211, 2.915, 14.156], [1.057, 3.292, 23.383], [4.838, 6.79, 21.984], [0.804, 1.569, 20.013], [6.072, 8.656, 16.727], [8.724, 8.463, 20.25], [4.092, 5.028, 16.492], [6.757, 0.476, 11.036], [0.392, 3.502, 15.186], [0.2, 8.55, 16.727], [8.839, 1.37, 13.316], [8.834, 3.465, 18.161], [0.17, 0.863, 13.517], [2.046, 3.367, 15.77], [3.768, 3.856, 13.758], [2.64, 6.412, 16.139], [4.115, 6.789, 18.607], [8.828, -0.088, 11.937], [4.434, 3.578, 15.355], [2.168, 10.403, 14.82], [2.496, 4.235, 12.304], [1.044, 0.323, 17.893], [6.634, 7.089, 16.027], [-0.387, 6.923, 15.663], [7.812, 0.57, 14.406], [2.085, 6.605, 12.058], [9.083, 9.945, 18.28], [2.42, 8.796, 10.586]]}, "run_times": ["melt and quench of 2 cells with the learned potential PET-MAD, 64 runs (168 atoms): 2,163 to 6,279 s each on 4 vCPUs (AMD EPYC, Intel Xeon).", "r²SCAN relaxation, 128 runs (168 atoms): 108 to 1,215 s each on 16 vCPUs (AMD EPYC, Intel Xeon).", "HSE06 single point, 4 runs (168 atoms): 489 to 774 s each on 16 vCPUs (AMD EPYC)."]}